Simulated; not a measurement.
{"formula": "ScHfCu2", "space_group": "Fm-3m", "property": "optical response and colour of a metal", "method": {"name": "r²SCAN", "program": "dft", "known_error": "In our tests on 21 metals, its reflectance near 633 nm missed the measured one by 4 percentage points in the median, but by 19 to 28 in copper, TiN and AuAl₂, and in an earlier test by 38 in VN."}, "notes": ["The spectrum is that of independent particles, without local fields or spin–orbit coupling. The free electrons' damping isn't calculated, but taken as 0.1 eV. The transitions between bands are smeared by 0.1 eV, and their lifetimes, which would smooth peaks and dips, are left out.", "A reflectance is a flat surface's at normal incidence, and the colour is that of its mirror reflection in daylight. They and ε are means over polarisations. The film is free-standing and has that mean ε, and the sunlight is AM1.5G. The sphere is far smaller than the wavelength, and a value for a range is a mean over photon energy. The dip is the lowest clear local minimum from 390 to 750 nm, and its place is only rough.", "r²SCAN puts the filled d bands of Cu too high, so any transitions from them begin too low, in a true metal by some tenths of an eV.", "The lowest plasmon is taken as the first energy at which ε₁ rises through zero with an ε₂ under 2, or under 5 if that zero is sharp. The strongest peak of energy loss can lie far higher. Over 8 eV ε₁ often grazes zero, so the plasmon can be many eV wide, and another zero could have counted. Its energy hasn't been tested against measurement."], "values": {"unscreened_plasma_energy_of_free_electrons_eV": 4.51, "lowest_plasmon_eV": 13.5, "interband_onset_eV": null, "reflectance_percent": {"450 nm": 33, "550 nm": 43, "633 nm": 44, "650 nm": 47}, "permittivity_at_633_nm": {"ε1": -1.1, "ε2": 9.7}, "dip_in_reflectance": {"wavelength_nm": 440, "reflectance_percent": 33}, "interband_ε2": {"0.5 eV": 72, "0.75 eV": 37, "1 eV": 23, "1.25 eV": 16, "1.5 eV": 15, "2 eV": 9.4, "3 eV": 9.8, "5 eV": 7.8}, "plasmonic_quality_−ε1/ε2_at_633_nm": 0.11, "colour_CIELAB": {"L*": 71, "a*": -2, "b*": 9, "C*": 9}, "sunlight_absorbed_by_an_opaque_piece_percent": 45, "daylight_through_a_10_nm_film_percent": 40, "absorption_of_a_small_sphere_in_water_um2_per_um3": {"400 to 700 nm": 21, "700 to 1350 nm": 8.2}, "mean_interband_ε2_from_800_to_2500_nm": 28}, "structure": {"cell": {"a": 6.454}, "sites": [["Sc", "4a", 0, 0, 0], ["Hf", "4b", 0.5, 0.5, 0.5], ["Cu", "8c", 0.25, 0.25, 0.25]], "relaxed_in": "r²SCAN", "starting_structure": "a calculated one from the Alexandria database"}, "ground_state": {"method": "r²SCAN", "program": "dft", "energy_above_hull_meV_per_atom": 61, "magnetic_order": "none"}, "notes_on_the_results": {"notes": ["The mean ε₁ first rises through zero at 2.02 eV, but with an ε₂ of 9.8 that is too damped to count as a plasmon. The lowest zero that is sharp, or has little loss, is the plasmon at 13.50 eV.", "Up to 8 eV, the mean ε₂ of the transitions between bands has local peaks of 11 at 3.6 eV and 11 at 5.6 eV. It is already over 1 at 0.3 eV, the lowest energy that is looked at, so no onset is given. A clear window, in which it stays under 1 just above the plasmon, is looked for only where the plasmon lies under 5 eV.", "Between 0.5 and 5 eV, a small sphere of it in water absorbs with its most prominent peak at 4.80 eV, where its cross-section for each volume is 52 μm² per μm³ and ε is 0.18 + 8.1i. The sphere's plasmon needs ε₁ near −3.5 and a small ε₂."]}, "run_times": {"this_property": ["r²SCAN single point with independent-particle optics (4 atoms, 1,024 k-points, 70 bands, k·p interpolation between the k-points): 30 s on 4 vCPUs (AMD EPYC)."]}}